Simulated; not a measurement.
{"formula": "Sr2Ga3", "space_group": "Fdd2", "property": "orbital make-up of the electronic states", "method": {"name": "r²SCAN, with Löwdin's projections of the states", "program": "our DFT code", "known_error": "In our tests on 61 crystals, our DFT code and VASP agreed within 0.05 eV on a centre and 1 point on a share nine times in ten, but another choice of orbitals often changes a share by 10 to 60% of itself, and typically moves a centre by 0.1 eV, or by 0.3 for an early metal's d and 0.7 for a metal's p."}, "notes": ["Our DFT code projects the states on free atoms' orbitals, made orthogonal by Löwdin's method, and our own script averages over energy, so counts and shares are approximate.", "A shell's centre is the mean energy of the middle 80% of its filled states, over all its element's atoms, and its marks are the means around their 10% and 90% points. Its count includes its share of the bonds, so a formally empty shell has one too.", "Energies are from the Fermi level, and states are counted down to −17 eV. A shell may have gaps between its marks, so its centre is a mean and needn't be a level. Weight in a distant band can pull a mark far out, and the centre too.", "Densities of states are of both spins, and are converged to about 5%, except beside narrow peaks and in dips. Those at the Fermi level are averaged over about 0.1 eV, so beside a steep edge they take in its tail.", "The rest of the states lies in shells that aren't named, such as most elements' outer s, or in no orbital, as between the atoms. Most metals' empty p shells aren't projected on, so their neighbours' counts and shares take in part of that weight.", "The empty d shell of Sr is projected on for the shares, and not for the counts.", "The d shell of Sr is wide enough to take in part of the neighbours' states, so its weight at the Fermi level can be too high."], "values": {"filled_shells": {"Ga 4s": {"electrons_per_atom": 1.3, "centre_eV": -5.8, "lower_mark_eV": -8.3, "upper_mark_eV": -2.5}, "Ga 4p": {"electrons_per_atom": 2.5, "centre_eV": -1.99, "lower_mark_eV": -6.3, "upper_mark_eV": -0.3}}, "states_at_the_fermi_level_per_eV_per_atom": 0.54, "mean_states_per_eV_per_atom_in_ranges_from_the_fermi_level": {"−1.5 to 0 eV": 0.62, "−0.3 to 0 eV": 0.58, "0 to 0.3 eV": 0.36, "0 to 1.5 eV": 0.46}, "shares_at_the_fermi_level_percent": {"Ga 4p": 55, "Sr 4d": 37, "Ga 4s": 4, "the rest": 4}, "states_at_the_fermi_level_per_eV_per_atom_of_its_element": {"Sr 4d": 0.49, "Ga 4s": 0.035, "Ga 4p": 0.49}}, "structure": {"cell": {"a": 10.48, "b": 15.791, "c": 6.333}, "sites": [["Sr", "16b", 0.081, 0.1984, 0], ["Ga", "8a", 0, 0, 0.2338], ["Ga", "16b", 0.0785, 0.1247, 0.5091]], "relaxed_in": "r²SCAN", "starting_structure": "a calculated one from the Alexandria database"}, "ground_state": {"method": "r²SCAN", "program": "our DFT code", "energy_above_hull_meV_per_atom": 98, "magnetic_order": "none"}, "notes_on_the_results": {"notes": ["Within 1.5 eV of the Fermi level the density of states, per eV and atom and averaged over about 0.1 eV, is highest (0.74) at −1.10 eV. It stays above half of that from −1.58 to +0.13 eV, which reaches beyond those 1.5 eV. Within 1.5 eV of the Fermi level it is lowest (0.24) at +0.35 eV.", "The remaining notes are on the crystal's structure and ground state.", "Another structure of this formula, one from Alexandria in space group Cmcm, lies 89 meV per atom below the crystal."]}, "run_times": {"this_property": ["Our DFT code, r²SCAN single point with density of states, 2 runs (10 atoms, 7×7×7 k-mesh, 13×13×13 k-mesh for the density of states): 96 s to 2.5 min each on 16 vCPUs (Intel Xeon).", "Of these, the runs added for the analysis of the shells (methods run: r²SCAN) used 26 vCPU-minutes.", "Of these, the runs added for the analysis of the Fermi level (methods run: r²SCAN) used 39 vCPU-minutes.", "A calculation may also rest on runs that weren't added for it."]}}